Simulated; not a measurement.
{"formula": "CuAl", "space_group": "C2/m", "property": "Seebeck coefficient against doping and temperature", "of": {"carriers": "holes"}, "method": {"name": "Boltzmann equation at a constant relaxation time, on r²SCAN's bands with spin–orbit coupling", "program": "The DFT code and BoltzTraP2 26.3.1", "known_error": "In our tests on six undoped semimetals at 300 K, it had the wrong sign in four, and missed the measured coefficients by 9 to 177 μV/K. In later tests with the DFT code on ScAs and WSi₂, whose bands overlap by over 1 eV, it had the right signs, and missed their small coefficients by up to 7 μV/K. Our only test on a doped crystal whose bands overlap by over 0.1 eV in r²SCAN was Cu₃SbSe₄, which is really a semiconductor, and there it missed measured coefficients by up to 340 μV/K."}, "notes": ["Each mass is that of one parabolic band with as many holes and the same conductivity or Seebeck coefficient. Those are of the holes alone, and count the undoped crystal's own among them.", "The values without an axis are for grains of all orientations side by side. In so low a symmetry the axes are the conductivity's principal ones, which are found anew at each doping and temperature.", "While one sign of carrier conducts, the coefficient depends on how the relaxation time changes with energy, and not on its length. The second set of values has scattering in proportion to the density of states, which in doped crystals missed measurements by more, nearly always falling short, and sometimes had the wrong sign. Among undoped semimetals it had the measured sign in CoSi, NbP, NbAs, TaAs and ScAs, but on r²SCAN's bands not in Fe₂VAl.", "Doping only moves the Fermi level in the static crystal's bands, which is crude at 10²¹ per cm³. Phonon drag and polarons are left out, and whether the crystal can be so doped or so heated isn't calculated."], "caution": "Some of these results are doubtful; see the notes after them.", "structure": {"cell": {"a": 11.989, "b": 4.064, "c": 6.859, "beta": 124.98}, "sites": [["Cu", "2a", 0, 0, 0], ["Cu", "4i", 0.1088, 0, 0.4455], ["Cu", "4i", 0.2579, 0, 0.2753], ["Al", "2d", 0, 0.5, 0.5], ["Al", "4i", 0.1557, 0, 0.8499], ["Al", "4i", 0.3773, 0, 0.7591]], "relaxed_in": "r²SCAN", "starting_structure": "a measured one from the Crystallography Open Database"}, "values": {"seebeck_coefficient_microvolt_per_K": null}, "ground_state": {"method": "r²SCAN", "program": "dft", "energy_above_hull_meV_per_atom": 0, "magnetic_order": "none"}, "notes_on_the_results": {"notes": ["The interpolation misses further points by about 60 meV, which is more than our check allows. So the figures are only a guide, and aren't counted as this crystal's values.", "The undoped crystal's own electrons and holes change the coefficient by 10 μV/K or more up to 10²¹ per cm³ at 300 K, up to 10²¹ at 600 K and up to 10²¹ at 900 K, and the second set's often at heavier doping and lower temperature too. Those values hang on the overlap, and on giving electrons and holes the same relaxation time. r²SCAN can close a real gap.", "The bands have an overlap of 3.41 eV, against an overlap of 3.34 eV without spin–orbit coupling. A narrow gap or an overlap can change much with the method, and these results with it.", "Within 0.3 eV of their top, the valence bands have maxima at a point near k = (0.76, 0, 0) (2 valleys), at a point near k = (0.72, 0, 0.1) (2 valleys, 0.01 eV lower), at a point near k = (0.85, 0.07, −0.05) (4 valleys, 0.09 eV lower), at a point near k = (0.64, 0.08, 0.19) (4 valleys, 0.14 eV lower) and further off at other points. Here k is in the reciprocal axes of the conventional cell. Valleys with a barrier of under 15 meV between them count as one.", "BoltzTraP2 interpolated the bands from 619 k-points that symmetry leaves distinct, and misses further points in and around the overlap by about 60 meV.", "If the real crystal has a gap, even HSE06 may leave it too narrow or closed, since the structure was relaxed without one, which can move the bonds that set it.", "The undoped values hang on the overlap, and the coefficient above all on the assumption that electrons and holes have the same relaxation time.", "The highest power factor is sought among the dopings of 10¹⁷ to 10²¹ per cm³ that give the coefficient the carriers' own sign, and leave the Fermi level within 0.5 eV of the overlap. At 300, 600 and 900 K it is still rising at one of those limits. At 300, 600 and 900 K its coefficient is under 100 μV/K in size, so the carriers' own conduction of heat would leave a poor thermoelectric."]}, "run_times": {"this_property": ["r²SCAN+SOC single point with band energies, 3 runs (10 atoms, 360 k-points): from 25 s (bands at 82 k-points) to 42 s (bands at 274 k-points) on 16 vCPUs (AMD EPYC), summing to 96 s.", "BoltzTraP2, band interpolation and Boltzmann transport (10 atoms, 14 bands, 619 irreducible k-points): 14 s on 4 vCPUs (Intel Xeon).", "BoltzTraP2, band interpolation and search for valleys (10 atoms, 14 bands, 619 irreducible k-points): 7 s on 4 vCPUs (AMD EPYC).", "Together these used 27 vCPU-minutes."]}}